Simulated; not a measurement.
{"formula": "Cu5SnGe", "space_group": "P4/mmm", "property": "Mössbauer parameters", "of": {"nucleus": "119Sn"}, "method": {"name": "r²SCAN", "program": "dft", "known_error": "In our tests its isomer shifts missed 27 measured ones by 0.12 mm/s on average, and its splittings were typically a quarter off, and too large for tin(II)."}, "notes": ["The parameters are for atoms at rest. Velocities are for the γ ray of 23.87 keV. The splitting has the sign of eQVzz, for the excited level's tabulated quadrupole moment Q of −132 mb (Stone, IAEA, INDC(NDS)-0833, 2021).", "The isomer shift is against CaSnO₃ or SnO₂, from the density at the nucleus by a straight line that is fitted to the measured shifts of 27 sites. How well it ranks similar crystals hasn't been tested.", "Spin–orbit coupling is left out, which can move the gradients at and beside Sn. In our tests it moved some heavy elements' by next to nothing, and Bi's in Bi₂Se₃ by over half.", "The remaining notes are on the crystal's structure and ground state.", "r²SCAN puts grey tin, the reference for Sn, about 0.1 eV per atom too far below white tin, the metal (against the real difference in Mehl et al., arXiv:2010.07168). So a metal's formation energy can be about 0.1 eV too high for each Sn atom, as our fit to measured intermetallics also finds, with a wide scatter. That changes its energy above the hull only where elemental Sn is a competing phase."], "values": {"sites": {"Sn": {"isomer_shift_mm_per_s": 1.56, "quadrupole_splitting_mm_per_s": 0.8, "Vzz_1e21_V_per_m2": -9.7, "asymmetry": 0, "Vzz_axis": "along c"}}}, "structure": {"cell": {"a": 4.029, "c": 6.191}, "sites": [["Cu", "1a", 0, 0, 0], ["Cu", "4i", 0, 0.5, 0.2835], ["Sn", "1c", 0.5, 0.5, 0], ["Ge", "1b", 0, 0, 0.5]], "relaxed_in": "r²SCAN", "starting_structure": "a calculated one from the Alexandria database"}, "ground_state": {"method": "r²SCAN", "program": "dft", "energy_above_hull_meV_per_atom": 81, "magnetic_order": "none"}, "notes_on_the_results": {"notes": ["By Löwdin's projections, Sn's valence shell holds 1.53 s and 3.51 p electrons, of which the p orbital along the axis of Vzz holds 1.24 electrons, and the two across it 1.13 each on average. These counts move charge from anions to cations, so they compare only between sites with like neighbours, and to about 0.03 electron. In our tests an imbalance of under 0.2 electron followed the gradient poorly. In a few test crystals an s electron was worth about +3.6 mm/s of shift, and a p electron −0.4."]}, "run_times": {"this_property": ["r²SCAN single point with electric field gradients (7 atoms, 4,046 k-points): 14 s on 16 vCPUs (AMD EPYC).", "r²SCAN single point with electric field gradients (7 atoms, 1,792 k-points): 34 s on 4 vCPUs (AMD EPYC).", "r²SCAN single point (7 atoms, 864 k-points): 24 s on 4 vCPUs (AMD EPYC).", "Together these used 7.6 vCPU-minutes."]}}